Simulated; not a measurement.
{"formula": "NaFe(SeO3)2", "space_group": "Pnma", "property": "band gap", "method": {"name": "HSE06, without phonons or spin–orbit coupling", "program": "dft", "known_error": "In our tests on 44 magnetic insulators of 3d metals, HSE06 missed the measured gap, mostly an edge of absorption, by 0.7 eV on average, and was usually too wide."}, "notes": ["HSE06's band edges were sought on its k-mesh, at points where the ground state's bands lie at or near their edges, and where its own levels pointed to a narrower gap. So a place that symmetry doesn't fix is usually taken from those bands, and is only rough.", "Excitations within a partly filled d shell can absorb light far below this gap.", "Coordinates of k are in the reciprocal axes of the conventional cell.", "The remaining notes are on the crystal's structure and ground state.", "r²SCAN+U can choose the wrong magnetic order, or give one to a crystal that really has none."], "structure": {"cell": {"a": 12.56, "b": 5.383, "c": 7.939}, "sites": [["Na", "4c", 0.1104, 0.25, 0.0129], ["Fe", "4c", 0.3994, 0.25, 0.201], ["Se", "4c", 0.2075, 0.25, 0.4927], ["Se", "4c", 0.4315, 0.25, 0.7883], ["O", "4c", 0.3386, 0.25, 0.4374], ["O", "4c", 0.4795, 0.25, 0.9878], ["O", "8d", -0.0005, 0.0086, 0.8002], ["O", "8d", 0.2111, 0.0022, 0.6268]], "relaxed_in": "r²SCAN+U (U = 2.5 eV on Fe)", "starting_structure": "a calculated one from the Materials Project"}, "values": {"band_gap_eV": 3.37, "gap_type": "indirect, but nearly direct", "valence_top_at": "near k = (0, 0.17, 0)", "conduction_bottom_at": "zone-boundary point k = (0, 0, 0.5)", "least_direct_gap_eV": 3.4, "least_direct_gap_at": "Γ", "sizes_of_the_largest_moments_within_atomic_spheres_μB": {"Fe": 4.05, "O": 0.1}}, "ground_state": {"method": "r²SCAN+U", "program": "dft", "energy_above_hull_meV_per_atom": 0, "band_gap_eV": 2.48, "magnetic_order": "antiferromagnetic"}, "run_times": {"this_property": ["HSE06 single point with band energies (40 atoms, 18 k-points, bands at 10 k-points, spin-polarised): 1.7 min on 32 vCPUs (AMD EPYC)."]}}